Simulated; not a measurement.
{"formula": "LaRhSbO", "space_group": "P4/nmm", "property": "relaxed structure and formation energy", "method": {"name": "r²SCAN", "program": "dft", "known_error": "On compounds other than oxides and halides in our tests, it missed measured formation enthalpies by 0.06 eV per atom and volumes by 1.6% on average. Its competing phases and elements may have used any of our builds. Put on one zero, their energies agreed within 0.13 meV per atom in nine of ten, but about one magnetic run in fifty ended in another state."}, "notes": ["A learned potential took the relaxation's first steps, and DFT finished it. No distortion of lower symmetry was looked for, except any that an order of spins or orbitals brings, so the crystal may be unstable against one.", "The values with spin–orbit coupling rest on a further run, with no atom moved. All the others leave it out.", "The hull is built from a list of measured and predicted phases of these elements, in the same method. Most of those were relaxed by a learned potential and then loosely by DFT, which in a few left the potential's cell as it was.", "In our tests the cohesive energies of 22 transition metals missed by 0.4 eV per atom on average, and a compound carries its elements' errors in proportion.", "The states at the Fermi level are averaged over about 0.1 eV.", "The formation energy is relative to double hcp La, fcc Rh, rhombohedral Sb and O₂ molecules.", "Our list of phases has no other structure of this formula, so none was compared."], "values": {"formation_energy_eV_per_atom": -2.05, "energy_above_hull_meV_per_atom": 0, "cohesive_energy_eV_per_atom": 5.74, "band_gap_eV": 0.0, "states_at_fermi_level_per_eV_per_atom": 0.52, "unenhanced_sommerfeld_coefficient_mJ_per_K2_per_mol_of_atoms": 1.23, "density_g_per_cm3": 7.81, "volume_Å3_per_atom": 20.17, "magnetic_order": "none", "formation_energy_with_spin_orbit_eV_per_atom": -2.049, "band_gap_with_spin_orbit_eV": 0.0, "states_at_fermi_level_with_spin_orbit_per_eV_per_atom": 0.51, "dimensions_of_bonding": 3, "is_polar": false, "nearest_neighbours_Å": {"La–O": 2.41, "Rh–Sb": 2.59}, "neighbours": {"La": "4 O at 2.41 Å, 4 Sb at 3.53 Å and 4 La at 3.77 Å [1 more Sb at 4.18 Å]", "Rh": "4 Sb at 2.59 Å and 4 Rh at 2.99 Å", "Sb": "4 Rh at 2.59 Å and 4 La at 3.53 Å [1 more La at 4.18 Å]", "O": "4 La at 2.41 Å [OLa₄ tetrahedron, angles 103 to 123°]"}, "shortest_distances_of_other_pairs_Å": {"La–Rh": 3.97}, "lowest_mixture_of_other_formulas": [{"formula": "LaRh6Sb4", "space_group": "P-6m2", "share_of_atoms": 0.393, "formation_energy_eV_per_atom": -0.661, "structure_is_from": "OQMD"}, {"formula": "La2SbO2", "space_group": "Cmce", "share_of_atoms": 0.357, "formation_energy_eV_per_atom": -2.971, "structure_is_from": "our own calculations"}, {"formula": "La2O3", "space_group": "P-3m1", "share_of_atoms": 0.179, "formation_energy_eV_per_atom": -3.683, "structure_is_from": "the Materials Project"}, {"formula": "RhSb", "space_group": "Pnma", "share_of_atoms": 0.071, "formation_energy_eV_per_atom": -0.524, "structure_is_from": "the Materials Project"}], "energy_above_that_mixture_meV_per_atom": -35}, "structure": {"origin_choice": 2, "cell": {"a": 4.227, "c": 9.031}, "sites": [["La", "2c", 0.25, 0.25, 0.3726], ["Rh", "2a", 0.75, 0.25, 0], ["Sb", "2c", 0.25, 0.25, 0.835], ["O", "2b", 0.75, 0.25, 0.5]], "relaxed_in": "r²SCAN", "before_relaxation": {"source": "a calculated one from the Alexandria database", "space_group": "P4/nmm", "origin_choice": 2, "cell": {"a": 4.251, "c": 9.009}, "sites": [["La", "2c", 0.25, 0.25, 0.373], ["Rh", "2a", 0.75, 0.25, 0], ["Sb", "2c", 0.25, 0.25, 0.832], ["O", "2b", 0.75, 0.25, 0.5]]}}, "notes_on_the_results": {"notes": ["Through its 4 O, La shares edges with 4 La, and corners with 4 La (La–O–La 123°). That count leaves out Rh and Sb.", "The relaxed crystal is itself among the listed phases, one from Alexandria.", "No lower state came from starting with parallel or opposed spins. The first, coarse run had moments, which died in the relaxation."]}, "run_times": {"relaxation_and_ground_state": ["The learned potential PET-MAD, first guess at the structure, which DFT may not use (8 atoms): 14 s on 4 vCPUs (AMD EPYC).", "r²SCAN single point, 12 runs: from 6 s (8 atoms, 64 k-points, spin-polarised) to 59 s (16 atoms, 108 k-points, spin-polarised, light settings) on 4 vCPUs, summing to 3.3 min.", "r²SCAN relaxation, 2 runs (8 atoms, 256 k-points, spin-polarised, 6 steps): 21 to 32 s each on 4 vCPUs.", "r²SCAN single point with band energies (8 atoms, 294 k-points, bands at 144 k-points): 17 s on 4 vCPUs (AMD EPYC).", "r²SCAN single point with density of states (8 atoms, 128 k-points, 1,024-point k-mesh for the density of states): 18 s on 4 vCPUs (AMD EPYC).", "r²SCAN+SOC single point with density of states (8 atoms, 128 k-points, 1,024-point k-mesh for the density of states): 19 s on 16 vCPUs (AMD EPYC).", "Together these used 25 vCPU-minutes."]}}